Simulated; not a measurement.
{"formula": "CdGa4As4S", "space_group": "R3m", "property": "point defect", "of": {"defect": "S vacancy"}, "method": {"name": "HSE06 supercell at one k-point, with the atoms held where r²SCAN left them after a search in PBEsol, and corrected for its size", "program": "VASP 6.6.1, with our DFT code for the band gap and the permittivities, and pydefect 0.10.1 for the correction", "known_error": "Seven anion vacancies' levels were 0.5 eV from measured ones on average."}, "notes": ["Charges from +2 to −2 were calculated, in a supercell of 70 atoms whose images lie 10.6 Å apart. There, at one mean-value k-point, away from Γ, VASP relaxed 13 defect structures with PBEsol, and then, with r²SCAN, the best at each charge that the defect held. A relaxation stops, often at its first step in the second functional, once it is predicted to gain under 4 meV more in the first or 8 meV in the second, and that gain is counted. One that runs out of steps may have up to 50 meV left. The size correction (after Kumagai and Oba) uses a static permittivity of 12.7 to 13.0 by axis."], "caution": "Some of these results are doubtful; see the notes after them.", "structure": {"cell": {"a": 4.02, "c": 49.762}, "sites": [["Cd", "3a", 0, 0, 0], ["Ga", "3a", 0, 0, 0.1997], ["Ga", "3a", 0, 0, 0.4016], ["Ga", "3a", 0, 0, 0.5984], ["Ga", "3a", 0, 0, 0.8006], ["As", "3a", 0, 0, 0.0521], ["As", "3a", 0, 0, 0.2492], ["As", "3a", 0, 0, 0.4512], ["As", "3a", 0, 0, 0.8502], ["S", "3a", 0, 0, 0.6447]], "relaxed_in": "r²SCAN", "starting_structure": "a calculated one from the Materials Project"}, "values": {"host_band_gap_eV": 1.24, "stable_charges": [2, 0], "transition_levels": [{"charges": "+2/0", "above_valence_band_eV": 0.13, "below_conduction_band_eV": 1.11}]}, "ground_state": {"method": "r²SCAN", "program": "our DFT code", "energy_above_hull_meV_per_atom": 7, "magnetic_order": "none"}, "notes_on_the_results": {"notes": ["VASP then ran HSE06 on five of the defect's structures and on the perfect cell, with the atoms held. Those are the states that were stable in r²SCAN or might become so, and the hybrid hasn't tested any other charge. The valence-band top is the perfect cell's highest level, moved by r²SCAN's step from its k-point to the true top, and the gap of 1.2 eV is HSE06's by our DFT code.", "As the Fermi level rises through the gap, the defect's charge goes from +2 to 0. (+2/0) lies 0.13 eV above the valence-band top and 1.11 eV below the conduction-band bottom. It takes more than one electron at once (negative U), and there the charge +1 lies 0.32 eV higher. No negative state was found to be stable in the gap (though the crossing (0/−1) lies only 0.04 eV inside the conduction band).", "Counting from the valence-band top, the study from r²SCAN's energies, in the same gap, has (0/−1) at 1.09 eV.", "At a charge of +2, its nearest Ga (at first 2.30 Å away) moves about 0.45 Å outwards, and its 3 nearest Cd (at first 2.56 Å away) move about 0.45 Å outwards. At a charge of 0, its nearest Ga (at first 2.30 Å away) moves about 0.25 Å inwards, and its 3 nearest Cd (at first 2.56 Å away) move about 0.5 Å inwards.", "That near the valence-band top, and at so high a charge, (+2/0) may not lie in the gap at all, given the error of the correction for the cell's size. Not every starting structure settled in the search for a distortion that traps an electron at a charge of +2, so a lower state at a charge of +1 may have been missed.", "The remaining notes are on the crystal's structure and ground state.", "At its size, the gap in r²SCAN is typically 20 to 40% too narrow, by our tests, and can be under half the real one."]}, "run_times": {"this_property": ["Our DFT code, r²SCAN single point (10 atoms, 49 k-points): 11 s on 4 vCPUs (AMD EPYC).", "Our DFT code, HSE06 single point (10 atoms, 100 k-points): 47 min on 16 vCPUs (AMD EPYC).", "Our DFT code, r²SCAN single point with band energies (10 atoms, 100 k-points, bands at 4 k-points): 13 s on 4 vCPUs (AMD EPYC).", "Our DFT code, r²SCAN DFPT Γ-point phonons, permittivity and Born charges with their ground state (10 atoms, 121 k-points, 484-point k-mesh for the density and further k-points of its own for the field's response): 3.7 min on 16 vCPUs (AMD EPYC).", "pydefect, finite-size charge corrections, 21 runs: 2 to 3 s each on 4 vCPUs, summing to 50 s.", "Its runs, timed or not, include those on the perfect crystal, and the semilocal search for the defect's structures."]}}